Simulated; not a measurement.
{"material": "amorphous Sn₄₃Zn₃₄Ga₂₃ oxide", "family": "amorphous oxide semiconductors", "design": {"base": "Sn", "second": "Zn", "second_percent": 34, "third": "Ga", "third_percent": 23, "fourth": null, "fourth_percent": 0}, "nominal_atomic_percent": {"Ga": 9.04, "O": 60.71, "Sn": 16.9, "Zn": 13.36}, "method": "One cell of this glass, which learned potentials quenched from the melt and DFT then relaxed. One cell's values scatter about the glass's. Springs kept the hot anions from pairing. So fast a quench leaves more disorder than a real glass has, and the composition may really crystallise or unmix. VASP then calculated the cells in r²SCAN+rVV10 at one k-point, without spin. A cell counts as relaxed if no force is over 0.15 eV/Å. A learned potential proposes how the ions follow a strain or a field, and directions in which it slides are pinned. That can leave one cell's modulus a fifth too high. The moduli are Voigt's averages, an upper bound. Neighbours are counted within 1.32 times the cation's usual distance to its three nearest anions, and their means are over the cations. The mean bond length averages each kind of bond's median. The formation energy is from the elements' crystals and molecules, whose runs had their own cutoff and k-meshes, with no correction. The electrons' responses are plain r²SCAN's. The spectrum is of independent electrons on a finer mesh, with the empty bands raised by HSE06's shift. Tauc's line is fitted where α is 30,000 to 200,000 per cm, and no gap is given where it ends well below the cells' lowest transitions. The index is at 633 nm, from ε∞ in a finite field, with that spectrum's dispersion.", "check_against_measurements": {"summary": "Against measurements on dense films and bulk glasses of oxides and oxynitrides, this method's mean error, and its root-mean-square error in a change, were: density 1% low and 5% (45 cases); Young's modulus 18% low and 21% (29 cases); index 1% high and 3% (34 cases); dielectric constant κ 3% low and 37% (76 cases); Tauc gap 13% low and 23% (31 cases, and 1 with no value). Over amorphous materials of all sorts, they were 1% high and 2% for 50 bond lengths, and 1% high and 13% for 53 coordination numbers. No formation energy or thermal conductivity was compared.", "properties": {"density": {"bar": "met", "least_change_taken_as_resolved": "12%"}, "Young's modulus": {"bar": "missed, with an error in a change of 21% (23% among films), against a bar of 11% and 64% for predicting no change", "least_change_taken_as_resolved": "26%"}, "refractive index": {"bar": "missed, with an error in a change of 4.1% among films, against a bar of 3.5% and 19% for predicting no change", "least_change_taken_as_resolved": "7%"}, "dielectric constant κ": {"bar": "missed, with an error in a change of 37% (45% among films), against a bar of 15% and 90% for predicting no change", "least_change_taken_as_resolved": "57%"}, "mean bond length": {"bar": "missed, with an error in a change of 2.7% among films, against a bar of 2% and 22% for predicting no change", "least_change_taken_as_resolved": "4%"}, "mean coordination number": {"bar": "missed, with an error in a change of 13% (15% among films), against a bar of 10% and 69% for predicting no change", "least_change_taken_as_resolved": "17%"}}}, "atoms_in_the_cell": {"Ga": 8, "O": 60, "Sn": 17, "Zn": 14}, "density_g_per_cm3": 6.025, "youngs_modulus_gpa": 105.536, "mean_coordination": 4.949, "mean_bond_length_angstrom": 2.005, "formation_energy_ev_per_atom": -1.737, "bulk_modulus_gpa": 98.759, "shear_modulus_gpa": 39.918, "failures": [], "structure_from_the_learned_potential": {"cubic_cell_side_angstrom": 10.744, "positions_angstrom": {"Ga": [[6.237, 5.034, 7.828], [9.803, 8.884, 4.917], [5.767, 8.311, 3.1], [3.767, 6.495, 7.425], [1.816, 4.991, 0.376], [9.253, 1.721, 4.916], [5.281, 3.751, 2.919], [3.009, 3.763, 6.273]], "O": [[2.292, 0.682, 7.933], [4.527, 2.262, 2.176], [6.665, 6.729, 3.391], [4.696, 4.744, 6.777], [0.355, 4.603, 4.97], [6.89, 8.655, 7.919], [3.974, 8.412, 2.72], [0.328, 1.726, 4.957], [5.581, 1.25, 10.081], [1.164, 7.898, 2.314], [6.586, 3.987, 9.277], [3.205, 10.4, 5.026], [4.756, 7.366, 6.101], [5.247, 6.4, 8.774], [2.793, 3.15, 4.322], [8.966, 4.917, 3.149], [2.83, 6.694, 0.475], [8.947, 4.598, 0.599], [9.283, 3.449, 8.525], [10.733, 2.559, 2.074], [2.363, 5.487, 6.697], [5.198, 8.918, 10.366], [1.309, 5.12, 2.314], [10.295, 10.031, 1.001], [6.133, 4.009, 4.538], [8.165, 0.458, 5.616], [8.582, 0.602, 8.47], [8.774, 3.285, 5.786], [10.408, 5.781, 7.707], [8.834, 8.582, 6.396], [7.906, 9.362, 10.599], [2.467, 1.716, 0.217], [4.293, 5.352, 3.167], [2.712, 7.696, 8.498], [7.305, 5.771, 6.471], [2.086, 0.179, 2.705], [2.441, 7.284, 4.466], [1.306, 3.075, 7.225], [0.256, 1.026, 9.988], [10.279, 7.101, 4.604], [8.309, 1.712, 3.279], [4.673, 10.102, 7.669], [0.7, 9.638, 5.193], [6.772, 3.894, 1.783], [8.857, 9.616, 3.547], [3.641, 4.379, 0.48], [6.353, 1.817, 7.492], [8.275, 1.668, 0.176], [10.504, 8.776, 9.057], [6.266, 6.649, 0.568], [0.379, 6.315, 10.613], [6.225, 9.096, 4.788], [3.639, 2.821, 8.974], [5.641, 1.137, 4.351], [2.262, 9.584, 10.555], [0.873, 3.939, 9.95], [8.344, 6.589, 9.248], [6.551, 9.786, 2.185], [3.975, 2.178, 6.217], [9.016, 7.191, 1.646]], "Sn": [[1.376, 7.92, 9.996], [10.341, 3.998, 6.784], [10.462, 6.424, 2.753], [1.298, 0.259, 0.905], [4.29, 2.523, 0.208], [8.731, 2.893, 1.701], [2.934, 6.672, 2.564], [7.167, 10.74, 3.905], [2.117, 9.21, 3.791], [0.962, 3.214, 3.659], [7.578, 2.281, 9.081], [4.409, 1.268, 7.923], [1.599, 2.232, 9.077], [9.758, 5.135, 9.608], [9.531, 10.39, 9.907], [6.737, 7.819, 9.682], [7.554, 5.78, 1.794]], "Zn": [[1.128, 6.39, 5.57], [7.749, 10.186, 7.183], [1.605, 0.433, 6.121], [4.571, 9.325, 5.908], [6.152, 10.417, 0.364], [8.686, 9.097, 1.719], [4.612, 5.926, 10.577], [7.933, 4.84, 4.848], [5.152, 5.772, 4.963], [9.393, 7.546, 7.87], [3.785, 9.253, 9.152], [6.9, 7.682, 6.214], [3.738, 1.311, 3.949], [5.966, 2.482, 5.707]]}}, "structure_relaxed_by_dft": {"cubic_cell_side_angstrom": 10.705, "positions_angstrom": {"Ga": [[6.211, 5.007, 7.807], [9.761, 8.848, 4.901], [5.753, 8.255, 3.087], [3.733, 6.488, 7.424], [1.809, 4.991, 0.366], [9.24, 1.697, 4.893], [5.254, 3.706, 2.907], [3.011, 3.744, 6.247]], "O": [[2.296, 0.649, 7.949], [4.49, 2.239, 2.125], [6.662, 6.668, 3.409], [4.684, 4.714, 6.73], [0.378, 4.563, 4.925], [6.845, 8.622, 7.888], [3.948, 8.384, 2.726], [0.36, 1.694, 4.909], [5.53, 1.22, 10.01], [1.142, 7.875, 2.317], [6.524, 3.938, 9.267], [3.208, 10.35, 5.02], [4.73, 7.335, 6.083], [5.226, 6.375, 8.753], [2.828, 3.149, 4.28], [8.963, 4.837, 3.118], [2.809, 6.705, 0.503], [8.933, 4.546, 0.577], [9.238, 3.456, 8.481], [0.055, 2.444, 2.007], [2.328, 5.453, 6.727], [5.142, 8.854, 10.348], [1.303, 5.072, 2.301], [10.243, 10.031, 1.019], [6.133, 3.982, 4.508], [8.121, 0.456, 5.587], [8.596, 0.614, 8.393], [8.746, 3.262, 5.762], [10.377, 5.778, 7.656], [8.796, 8.563, 6.386], [7.86, 9.342, 10.541], [2.469, 1.764, 0.21], [4.294, 5.334, 3.144], [2.67, 7.68, 8.519], [7.296, 5.743, 6.455], [2.098, 0.219, 2.727], [2.414, 7.245, 4.472], [1.289, 3.014, 7.171], [0.22, 1.095, 9.96], [10.204, 7.043, 4.602], [8.311, 1.691, 3.244], [4.668, 10.06, 7.658], [0.702, 9.598, 5.185], [6.748, 3.84, 1.748], [8.827, 9.573, 3.522], [3.636, 4.401, 0.464], [6.351, 1.793, 7.446], [8.232, 1.62, 0.156], [10.457, 8.763, 9.058], [6.254, 6.64, 0.595], [0.359, 6.314, 10.606], [6.212, 9.059, 4.77], [3.627, 2.851, 8.909], [5.625, 1.158, 4.277], [2.224, 9.628, 10.588], [0.878, 3.958, 9.869], [8.31, 6.561, 9.22], [6.519, 9.74, 2.164], [3.953, 2.135, 6.191], [8.975, 7.143, 1.647]], "Sn": [[1.356, 7.949, 10.042], [10.311, 3.986, 6.744], [10.425, 6.381, 2.75], [1.238, 0.389, 0.96], [4.302, 2.563, 0.166], [8.725, 2.847, 1.667], [2.917, 6.636, 2.581], [7.141, 10.701, 3.873], [2.114, 9.181, 3.782], [0.996, 3.175, 3.613], [7.573, 2.271, 9.021], [4.406, 1.261, 7.909], [1.6, 2.229, 9.037], [9.739, 5.132, 9.562], [9.49, 10.385, 9.88], [6.707, 7.797, 9.651], [7.53, 5.721, 1.786]], "Zn": [[1.098, 6.369, 5.59], [7.67, 10.169, 7.161], [1.632, 0.434, 6.114], [4.564, 9.284, 5.905], [6.086, 10.372, 0.361], [8.643, 9.05, 1.693], [4.578, 5.983, 10.564], [7.916, 4.822, 4.825], [5.159, 5.749, 4.945], [9.371, 7.536, 7.852], [3.728, 9.267, 9.148], [6.897, 7.654, 6.182], [3.719, 1.267, 3.872], [5.941, 2.466, 5.676]]}}, "run_times": ["melt and quench on the learned potential PET-MAD-S 1.6 (with VASP's single points, to correct its pressure), 6 runs (99 to 102 atoms): 3,404 to 4,342 s each on 16 vCPUs (AMD EPYC, Intel Xeon).", "r²SCAN+rVV10 relaxation in VASP, 6 runs (99 to 102 atoms): 771 to 6,110 s each on 16 vCPUs (AMD EPYC, Intel Xeon).", "r²SCAN response to a field in VASP, 4 runs (99 to 102 atoms): 3,051 to 3,815 s each on 16 vCPUs (AMD EPYC).", "r²SCAN+rVV10 force constants in VASP, 4 runs (99 to 102 atoms): 1,743 to 2,336 s each on 16 vCPUs (AMD EPYC, Intel Xeon).", "r²SCAN+rVV10 elastic constants in VASP, 6 runs (99 to 102 atoms): 3,154 to 4,917 s each on 16 vCPUs (AMD EPYC, Intel Xeon).", "HSE06 levels in VASP, 4 runs (99 to 102 atoms): 347 to 456 s each on 16 vCPUs (AMD EPYC, Intel Xeon).", "r²SCAN optical spectrum in VASP, 4 runs (99 to 102 atoms): 1,740 to 4,147 s each on 16 vCPUs (AMD EPYC, Intel Xeon)."]}